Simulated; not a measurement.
{"material": "amorphous Si₈₆Zr₁₄ oxynitride with 66% N", "nominal_atomic_percent": {"N": 39.64, "O": 20.42, "Si": 34.35, "Zr": 5.59}, "how_its_cells_were_made": "The learned potential PET-MAD-S 1.6 cooled 6 melts of about 99 atoms (starting temperature 3800 to 4300 K) at 83 to 94 K/ps, with its pressure corrected to DFT's, to 45% of their starting temperature, and then to 300 K in a few ps. VASP, in r²SCAN+rVV10 without spin, then relaxed each glass's atoms and volume at 0 K. Springs kept the hot anions from pairing. So fast a quench leaves more disorder than a real glass has, and the composition may really crystallise or unmix.", "cell": "Number 4 of 6. One cell's values scatter about the glass's.", "atoms_in_the_cell": {"N": 40, "O": 20, "Si": 35, "Zr": 5}, "structure": {"method": "A learned potential's quench, last relaxed in r²SCAN+rVV10 by our DFT code.", "cubic_cell_side_angstrom": 10.671, "positions_angstrom": {"N": [[7.61, 5.86, 10.6], [8.92, 4.17, 8.77], [9.3, 3.84, 0.81], [3.3, 8.93, 0.67], [8.72, 3.07, 3.42], [3.05, 9.53, 3.48], [6.62, 2.11, 5.87], [2.89, 1.82, 3.25], [1.5, 0.07, 1.76], [6.0, 5.37, 2.25], [4.87, 5.32, 10.24], [9.43, 5.67, 2.47], [9.58, 0.93, 1.84], [6.45, 6.11, 7.7], [3.36, 7.19, 9.08], [9.36, 1.53, 9.73], [1.98, 5.61, 0.47], [7.68, 0.42, 3.87], [7.38, 0.51, 8.12], [5.1, 4.7, 4.43], [4.96, 0.04, 4.5], [4.34, 0.79, 1.08], [9.96, 10.21, 7.44], [0.69, 3.59, 9.83], [1.81, 2.2, 7.6], [2.82, 4.84, 8.57], [0.4, 4.63, 7.18], [5.52, 9.77, 9.72], [5.5, 7.76, 3.62], [9.67, 2.11, 7.03], [8.67, 8.67, 5.38], [4.17, 3.31, 6.67], [0.99, 7.83, 2.05], [7.28, 1.39, 1.19], [0.86, 3.7, 2.36], [4.64, 0.9, 7.66], [7.69, 8.47, 8.16], [5.0, 8.75, 7.14], [5.87, 2.36, 3.23], [8.13, 8.44, 2.71]], "O": [[6.02, 7.55, 0.88], [10.17, 9.65, 3.52], [6.27, 2.95, 8.45], [0.06, 6.41, 5.0], [3.44, 4.27, 2.52], [2.38, 4.1, 4.83], [1.13, 8.13, 10.06], [8.22, 9.93, 10.43], [5.62, 9.6, 2.06], [2.48, 2.6, 0.65], [7.33, 5.95, 4.55], [10.07, 6.47, 10.67], [3.87, 5.9, 6.43], [2.7, 0.81, 5.75], [5.21, 3.28, 1.09], [8.59, 4.54, 6.2], [0.4, 1.14, 4.26], [2.95, 9.8, 8.74], [9.76, 7.19, 7.37], [1.61, 7.05, 7.0]], "Si": [[2.29, 3.47, 3.33], [7.17, 9.83, 9.18], [6.24, 1.18, 4.5], [2.66, 8.57, 9.76], [0.15, 0.35, 2.83], [6.22, 1.63, 7.47], [4.52, 9.95, 8.21], [8.48, 9.58, 3.99], [5.7, 1.82, 1.52], [9.69, 3.22, 9.96], [2.77, 1.3, 1.57], [9.81, 3.96, 2.46], [1.47, 3.75, 8.3], [1.46, 3.9, 0.68], [8.21, 1.59, 2.68], [9.07, 8.77, 6.99], [3.83, 4.47, 5.53], [5.06, 3.96, 2.64], [8.98, 5.53, 0.83], [9.55, 3.79, 7.23], [5.91, 6.11, 3.82], [9.07, 0.91, 8.12], [4.73, 9.25, 3.64], [4.73, 9.88, 0.59], [0.26, 6.24, 6.58], [2.14, 9.13, 2.0], [6.57, 8.21, 2.25], [6.24, 7.76, 7.48], [3.3, 0.48, 4.24], [3.37, 1.86, 7.01], [8.66, 0.72, 0.39], [3.27, 5.73, 10.04], [2.89, 6.38, 7.66], [0.87, 6.99, 0.56], [6.06, 5.91, 0.62]], "Zr": [[0.52, 0.95, 6.31], [7.36, 3.9, 4.8], [8.29, 6.12, 8.69], [9.97, 7.37, 3.46], [5.17, 4.51, 8.26]]}}, "density": {"method": "The volume that VASP's r²SCAN+rVV10 gave after the learned potential's quench.", "known_error": "It was 4% from the measured density (root mean square) in 45 oxide glasses and dense films.", "g_per_cm3": 3.17}, "thermal_conductivity": {"method": "Calculated by the harmonic theory of Allen and Feldman, in r²SCAN+rVV10 without spin, by our plane-wave PAW DFT code. That relaxed the cell's atoms again at its volume, to 0.003 eV/Å, and found its force constants by perturbation theory, at 500 eV and Γ. They were interpolated to 4×4×4 wavevectors, with the long-ranged forces of the Born charges. A mode's diffusivity sums its couplings to the others by the heat flux, and we gave that sum's delta function a Gaussian's standard deviation of 1.7 meV, which is four spacings of the lower half of the modes. The modes have Bose–Einstein statistics, and the structure is frozen at every temperature. Anharmonicity, the long free paths of sound waves, any electrons' heat and a film's interfaces are left out.", "known_error": "It usually reads low, and it failed its check on films. For about 55 bulk oxide glasses at room temperature, it gave a median 0.8 of the measured value, and 0.65 to 1.1 for eight in ten. About a quarter of those were measured as diffusivities, which we multiplied by our own heat capacities. For 19 oxide and nitride films the median was 0.8 too, but that range was 0.5 to 1.6, and it predicted the changes between one laboratory's films no better than assuming none. In–Zn and In–Ga–Zn oxides read 0.45 to 0.75, and no oxide of Hf or Zr could be checked. Other temperatures are nearly unchecked, and the cold values can be much lower still, as Si₃N₄'s was at 100 K.", "cautions": ["Some of these results are doubtful; see the notes after them."], "at_300_k_w_per_m_k": 0.972, "along_x_y_and_z_at_300_k_w_per_m_k": [1.03, 1.02, 0.87], "by_temperature_w_per_m_k": {"100 K": 0.383, "150 K": 0.591, "200 K": 0.752, "250 K": 0.876, "300 K": 0.972, "400 K": 1.1, "500 K": 1.18, "600 K": 1.24}, "notes_on_the_results": {"cautions": ["In this cell, halving or doubling the Gaussian changes the value at 100 K by 12%."]}}, "dielectric_response": {"method": "Perturbation theory in r²SCAN+rVV10 by our DFT code, on a shifted 2×2×2 mesh, with the ions' part from the harmonic modes at Γ. One soft mode can dominate that part in a cell.", "known_error": "These weren't themselves checked against measurements. In 356 oxide cells both constants were a median 2% above those of a method in VASP, whose static constant erred by about 25% against measured oxides. That one was 1.6 to 1.8 times too high for five of nine films with much La or Zr, and only 0.4 to 0.6 of the four highest measured constants, those of Nb₂O₅, SrTa₂O₆, LaLuO₃ and a bismuth borate.", "electronic_dielectric_constant": 3.76, "static_dielectric_constant": 7.95, "mean_born_charges_e": {"N": -2.42, "O": -2.01, "Si": 3.28, "Zr": 4.41}}, "run_times": ["r²SCAN+rVV10 relaxation, perturbation theory with a field and Allen–Feldman sums in our DFT code (100 atoms): 426 s on 16 vCPUs (AMD EPYC)."]}